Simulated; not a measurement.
{"formula": "Hf2GaSb3", "space_group": "P-4m2", "property": "phonon-limited electrical resistivity", "method": {"name": "Harmonic phonons and their coupling to the electrons by linear response in PBEsol, with spin–orbit coupling, and then the Boltzmann equation, whose result our own script scales to the converged plasma energy", "program": "dft", "known_error": "In our tests on 16 heavy metals it gave 0.6 to 1.3 times the measured resistivities, and typically 0.85 times."}, "notes": ["The mesh of phonons stands for a supercell 12 Å wide. The electrons' smearing of 0.4 eV, with which the phonons were calculated, can hide a weak charge-density wave. For the sums over the Fermi surface, the phonons and their coupling were interpolated onto a much denser mesh.", "The resistivity that is given without an axis is the inverse of the conductivity's mean over directions, the mean free path is a mean too, and the plasma energy a root mean square.", "In our tests on 19 superconductors, which were without spin–orbit coupling, λ in PBEsol missed the value inferred from experiment by a factor of 1.4 on average.", "It's in PBEsol since the DFT code's linear response in r²SCAN doesn't take spin–orbit coupling."], "caution": "Some of these results are doubtful; see the notes after them.", "values": {"resistivity_300K_microohm_cm": 34, "resistivity_by_axis_300K_microohm_cm": {"a": 25, "c": 100}, "resistivity_rise_300K_percent_per_K": 0.35, "resistivity_77K_microohm_cm": 6.1, "resistivity_of_8nm_wire_along_best_of_three_axes_300K_microohm_cm": 47, "current_weighted_mean_free_path_300K_nm": 7.2, "drude_lifetime_300K_fs": 9.8, "electronic_thermal_conductivity_by_wiedemann_franz_300K_W_per_m_K": 22, "plasma_energy_eV": 3.8, "plasma_energy_by_axis_eV": {"a": 4.5, "c": 2.2}, "root_mean_square_fermi_speed_1e6_m_per_s": 0.55, "states_of_both_spins_at_fermi_level_per_eV_per_atom": 0.4, "electron_phonon_coupling_lambda": 0.42, "transport_electron_phonon_coupling": 0.43, "phonon_energy_below_which_half_of_the_transport_coupling_lies_meV": 14, "phonon_energy_below_which_half_of_the_resistivity_at_77K_lies_meV": 13}, "structure": {"cell": {"a": 3.908, "c": 8.686}, "sites": [["Hf", "2g", 0, 0.5, 0.2605], ["Ga", "1a", 0, 0, 0], ["Sb", "1b", 0.5, 0.5, 0], ["Sb", "2g", 0, 0.5, 0.6151]], "relaxed_in": "r²SCAN", "starting_structure": "a calculated one from the Materials Project"}, "ground_state": {"method": "r²SCAN", "program": "dft", "energy_above_hull_meV_per_atom": 0, "magnetic_order": "none"}, "notes_on_the_results": {"notes": ["The values aren't for the structure given, but for the one to which it relaxes again in PBEsol without spin–orbit coupling, where its volume is 2.6% smaller.", "In μΩ cm, the resistivity is 1207 times the transport coupling, λ_tr, over the square of the plasma energy in eV, times 0.97 for how fully 300 K excites the phonons, and times 0.99 for the rest: the current favours the states that scatter least, and the bands change within kT of the Fermi level. The rise with temperature and the value at 77 K are by Ziman's formula, which at 77 K lay 10 to 80% above the full Boltzmann equation in our tests.", "The wire is a square one along a, the best of three directions at right angles, whose walls scatter every electron diffusely. Wires in other directions may differ: in our two tests on cubic metals, they gave up to 7% more in NiAl, and about twice as much in ReO₃.", "The mean free path isn't scaled to the converged plasma energy, and its convergence with the mesh for the Fermi surface wasn't checked. With an eighth of the points on the mesh for the Fermi surface, the resistivity comes out 4% lower, and changes by up to 4% along single directions, and the wire's differs by 2%. The full mesh's density of states is within 3% of the converged one. The phonons' own mesh wasn't refined. At q = (0.5, 0, 0), q = (0.5, 0, 0.5), q = (0.5, 0.5, 0) and q = (0.5, 0.5, 0.5) in the reciprocal axes of the cell that is given, where a distortion would double the primitive cell, the phonons are merely interpolated, so an instability there could be missed."]}, "run_times": {"this_property": ["PBEsol single point, 2 runs (6 atoms): 8 s (64 k-points) and 19 s (648 k-points) on 4 vCPUs (AMD EPYC).", "PBEsol relaxation (6 atoms, 294 k-points, 5 steps): 21 s on 4 vCPUs (AMD EPYC).", "PBEsol+SOC DFPT electron–phonon coupling with its ground state, Boltzmann resistivity and Eliashberg equations (6 atoms, 486 k-points, 18-point q-mesh, 9,216-point fine k- and q-mesh): 3.7 h on 60 vCPUs (Intel Xeon).", "Together these used 221 vCPU-hours."]}}